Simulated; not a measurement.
{"subject": "A step of wet etching: the Ge–S bond of GeH₂(OH)–SGeH₃, attacked in water by water, with 3 further water molecules", "context": "The cluster is a free molecule that stands for one site of GeS₂, with no lattice to hold it. The etchant is met in rinses and every aqueous bath. Clusters and etchants are crossed systematically, so this needn't be a workable etch, and one step's rate isn't a film's etch rate.", "cluster_smiles": "[OH][GeH2:1][S:2][GeH3]", "etchant_smiles": "[OH2:3]", "numbered_atoms": "1 is the centre, 2 leaves it, and 3 or an atom like it attacks. Protons on N, O, S and halogens are free to move, so the names are of the starting forms.", "total_charge": 0, "method": {"search": "A learned potential (OrbMol-v2), with a correction for the solvent that we fitted to DFT, searched at random for the complexes, intermediates and saddles, with protons passing directly or by way of the other molecules. It kept only paths on which the named etchant breaks the named bond, though a water may bind the centre too, and which leave the cluster's other bonds whole. So an attack by another of the molecules, on another bond or on a capping group may be faster. Most of that search ran on a quicker network that we taught to copy the potential, which then refined the lowest. All structures are closed shells, so no path by way of radicals, or of the solid's own electrons and holes, was searched.", "structures_and_vibrations": "B3LYP-D4 in PySCF, in a C-PCM continuum of water with SMD's radii (but at least 2 Å for metals), then converged the lowest candidates, followed each saddle downhill to both its ends by relaxations in short steps, and gave the vibrations, by differences of its forces. Its basis is def2-SVP on H to F, and def2-TZVP on heavier atoms without the main groups' f functions, with diffuse functions on N, chalcogens and halogens. Every structure, vibration and energy here is from DFT or beyond. ", "energies": "Final energies are single points by PySCF, in the def2-TZVPD basis with density fitting, in SMD's continuum of water at 25 °C, with SMD18's radii for Br and I and at least 2 Å for each metal. Elements past Kr have def2's scalar-relativistic core potentials, and there is no other relativity, no spin–orbit coupling and no counterpoise correction. The second continuum is C-PCM, with 1.2 times the van der Waals radii (1.32 Å for H, and at least 2.4 Å for metals) and no surface tensions. The values in a vacuum are on the same structures. There most ions with two or more negative charges don't bind their last electrons, which only the basis holds in. CCSD(T) is a composite estimate of its basis limit in a vacuum, with ωB97M-V's solvation energy added: Hartree–Fock in quadruple zeta, MP2's correlation extrapolated from triple and quadruple zeta (both by PySCF), and Psi4's DLPNO-CCSD(T) less its local MP2 in triple zeta, with its normal cut-offs, but for a tight one on pairs and looser ones on triples. The bases are jun-cc-pV(n+d)Z for H, B to F and Al to Cl, cc-pwCVnZ for the d block, and aug-cc-pwCVnZ less its highest diffuse shell for the heavier p block, with core potentials from Cu on. The d block's outer cores and the heavier p block's d shells are correlated, and other cores are frozen. On 14 small reactions of ours, the local approximation was 0.014 eV (0.6% of their mean size) from canonical CCSD(T) on average, and at most 0.04 eV (3%), and bound every complex a little too weakly.", "charges_and_bond_orders": "Charges, Wiberg's bond orders (both in intrinsic atomic orbitals) and frontier levels are ωB97M-V's in SMD. Atoms are numbered by their lines in that point's own structure, and angles are in degrees.", "free_energies": "A free energy adds to each method's energy the zero-point and thermal terms of a rigid rotor and harmonic oscillator, with Grimme's free-rotor entropy for soft modes, at 1 mol/L. Each state is the lowest arrangement that was found for it, with no symmetry number or entropy of conformers, so values are for one bond. Changes of conformer and of hydrogen bonds, the moves of protons away from an intermediate's centre or within the reactants' and products' complexes, and a metal's uptake of water are all taken to be fast.", "barriers_and_rates": "The barrier is the largest rise in free energy along the path, from the separate reactants, their complex, or any intermediate that is reached before that rise's top. B3LYP-D4, with estimated thermal terms, judges which minima off the path are so reached. But where such a minimum seemed deep enough to raise the barrier, and its way in lay within about 30 kJ/mol of that top, ωB97M-V at 25 °C settles it for all methods. Every method's barrier is along the path that is lowest by ωB97M-V, which needn't be its own lowest. Rates are Eyring's, with no tunnelling or recrossing. The continuum is that of pure water at 25 °C at every temperature, which is a rough stand-in for a hot or concentrated bath, and its own entropy is counted in the energy. Bringing molecules together costs a gas's entropy here, so a barrier from the separate reactants probably grows too fast with temperature, by roughly 15 kJ/mol in 100 K, and these rates give no reliable activation energy."}, "known_errors": "These calculations missed their check against measurements, in every method. On 31 measured rates of molecules in water, ωB97M-V's barriers are 13 kJ/mol (17%) off on average, which is over a hundredfold in rate. It orders 49 of 53 clearly different pairs of molecules' rates rightly, but its differences are about as far off as the measured ones are large. Against 19 etch rates of Si, Ge and their compounds, each taken as one site's barrier, it's 27 kJ/mol (30%) off, and orders only 16 of 21 clear pairs rightly, so it doesn't predict selectivities. Its 22 activation energies are 30 kJ/mol (51%) too low on average. No molecule tested an oxidation, fluoride's attack on Si, or any bond of Si or Ge but Si–O, and nothing tested HfO₂, ZrO₂, a low-k film or any III–V compound but AlN. In our own tests, three new searches in place of the one, with an earlier and less thorough way of following them up, moved 102 barriers by 4 kJ/mol (6%) on average, 13 of them by over 10, and by at most 26. Converging and vibrating the structures again in a triple-zeta basis on every atom moved 21 smaller cases' barriers by 1.2 kJ/mol (1.4%) on average, and by at most 4. The forces leave out the grid's response. Adding it, on a finer grid, moved 34 structures' free energies by 0.3 kJ/mol on average (0.4% of a typical barrier), and by at most 3.", "separate_reactants": {"about": "The zero of every level is the cluster alone at 1 mol/L, and the etchant together with its waters at 13.8 mol/L, which is pure water's 55.3 shared among such clusters, each in the continuum.", "cluster": {"centre": "Ge2", "centre's_charge": 0.9, "centre's_neighbours": [{"atoms": "Ge2–S3", "group": "S(Ge), which leaves", "length_ang": 2.24, "bond_order": 0.96, "charge": -0.49, "hydrogen_bonds_accepted": 0}, {"atoms": "Ge2–O1", "group": "OH", "length_ang": 1.819, "bond_order": 0.74, "charge": -0.89, "hydrogen_bonds_accepted": 0, "angle_from_the_leaving_atom": 110}, {"atoms": "Ge2–H6", "group": "H", "length_ang": 1.531, "bond_order": 0.92, "charge": -0.09, "angle_from_the_leaving_atom": 111}, {"atoms": "Ge2–H7", "group": "H", "length_ang": 1.535, "bond_order": 0.92, "charge": -0.09, "angle_from_the_leaving_atom": 106}], "highest_filled_eV": -9.343, "lowest_empty_eV": 0.879}, "etchant_with_its_waters": {"molecules": "4 H₂O", "highest_filled_eV": -11.552}}, "mechanism": "associative: the centre takes a new group, and the bond breaks afterwards", "lowest_path_found": [{"point": "the reactants' complex", "molecules": "Ge₂H₆SO + 4 H₂O", "free_energy_at_25_C_kJ_per_mol": {"ωB97M-V": 17.9, "PBE0-D3(BJ)": 11.9, "r²SCAN-D4": 13.1, "LC-ωPBE-D3(BJ)": 16.5, "ωB97M-V in C-PCM": 18.0}, "energy_without_thermal_terms_by_ωB97M-V_kJ_per_mol": -33.0, "centre": "Ge2", "centre's_charge": 0.9, "centre's_neighbours": [{"atoms": "Ge2–S3", "group": "S(Ge), which leaves", "length_ang": 2.25, "bond_order": 0.94, "charge": -0.48, "hydrogen_bonds_accepted": 1}, {"atoms": "Ge2–O1", "group": "OH", "length_ang": 1.811, "bond_order": 0.75, "charge": -0.85, "hydrogen_bonds_accepted": 1, "angle_from_the_leaving_atom": 111}, {"atoms": "Ge2–H10", "group": "H", "length_ang": 1.534, "bond_order": 0.92, "charge": -0.09, "angle_from_the_leaving_atom": 106}, {"atoms": "Ge2–H11", "group": "H", "length_ang": 1.53, "bond_order": 0.93, "charge": -0.09, "angle_from_the_leaving_atom": 110}]}, {"point": "saddle 1", "what": "Between the two ends of its descents, Ge2–O7 forms, H15 moves from O5 to O6 and H20 moves from O7 to O5.", "unstable_mode_per_cm": "732i", "that_mode_mostly_changes": ["O6–H15", "O5–H15"], "free_energy_at_25_C_kJ_per_mol": {"ωB97M-V": 88.5, "PBE0-D3(BJ)": 75.9, "r²SCAN-D4": 68.2, "LC-ωPBE-D3(BJ)": 87.5, "ωB97M-V in C-PCM": 85.7}, "energy_without_thermal_terms_by_ωB97M-V_kJ_per_mol": 45.8, "note": "By ωB97M-V, with the thermal terms, it lies under a neighbouring minimum, and so is no barrier from that side.", "centre": "Ge2", "centre's_charge": 0.99, "centre's_neighbours": [{"atoms": "Ge2–S3", "group": "S(Ge), which leaves", "length_ang": 2.533, "bond_order": 0.56, "charge": -0.67, "hydrogen_bonds_accepted": 0}, {"atoms": "Ge2–O1", "group": "OH", "length_ang": 1.855, "bond_order": 0.66, "charge": -0.84, "hydrogen_bonds_accepted": 1, "angle_from_the_leaving_atom": 89}, {"atoms": "Ge2–O7", "group": "OH", "length_ang": 1.97, "bond_order": 0.49, "charge": -0.85, "hydrogen_bonds_accepted": 1, "angle_from_the_leaving_atom": 178}, {"atoms": "Ge2–H10", "group": "H", "length_ang": 1.533, "bond_order": 0.89, "charge": -0.12, "angle_from_the_leaving_atom": 92}, {"atoms": "Ge2–H11", "group": "H", "length_ang": 1.535, "bond_order": 0.9, "charge": -0.11, "angle_from_the_leaving_atom": 88}], "other_changing_bonds": [{"atoms": "O5–H15", "length_ang": 1.209, "bond_order": 0.42}, {"atoms": "O5–H20", "length_ang": 1.065, "bond_order": 0.59}, {"atoms": "O6–H15", "length_ang": 1.21, "bond_order": 0.42}, {"atoms": "O7–H20", "length_ang": 1.43, "bond_order": 0.26}]}, {"point": "intermediate 1", "what": "an adduct", "molecules": "Ge₂H₇SO₂⁻ + H₃O⁺ + 2 H₂O", "free_energy_at_25_C_kJ_per_mol": {"ωB97M-V": 91.8, "PBE0-D3(BJ)": 82.0, "r²SCAN-D4": 76.5, "LC-ωPBE-D3(BJ)": 93.2, "ωB97M-V in C-PCM": 90.0}, "energy_without_thermal_terms_by_ωB97M-V_kJ_per_mol": 40.3, "centre": "Ge2", "centre's_charge": 1.01, "centre's_neighbours": [{"atoms": "Ge2–S3", "group": "S(Ge), which leaves", "length_ang": 2.594, "bond_order": 0.5, "charge": -0.7, "hydrogen_bonds_accepted": 0}, {"atoms": "Ge2–O1", "group": "OH", "length_ang": 1.864, "bond_order": 0.64, "charge": -0.82, "hydrogen_bonds_accepted": 1, "angle_from_the_leaving_atom": 86}, {"atoms": "Ge2–O7", "group": "OH", "length_ang": 1.925, "bond_order": 0.55, "charge": -0.88, "hydrogen_bonds_accepted": 1, "angle_from_the_leaving_atom": 177}, {"atoms": "Ge2–H10", "group": "H", "length_ang": 1.532, "bond_order": 0.89, "charge": -0.12, "angle_from_the_leaving_atom": 90}, {"atoms": "Ge2–H11", "group": "H", "length_ang": 1.534, "bond_order": 0.9, "charge": -0.11, "angle_from_the_leaving_atom": 86}]}, {"point": "held point 1", "what": "No clearly lower saddle was found for this part, in which Ge2–S3 breaks. So B3LYP-D4 held that bond at a series of lengths, and relaxed each structure from its neighbour, starting from an arrangement that the learned potential had searched for. All of that scan lies under a minimum with the bond whole, in another arrangement, so this is that minimum, with the bond held. Any barrier between the two arrangements isn't counted.", "scan's_lengths_ang": [2.6, 2.69, 2.85, 3.01], "scan's_B3LYP-D4_energies_above_a_minimum_with_the_bond_whole_kJ_per_mol": [-0.1, -0.8, -1.0, -1.0], "free_energy_at_25_C_kJ_per_mol": {"ωB97M-V": 92.7, "PBE0-D3(BJ)": 82.9, "r²SCAN-D4": 77.3, "LC-ωPBE-D3(BJ)": 94.1, "ωB97M-V in C-PCM": 90.8}, "energy_without_thermal_terms_by_ωB97M-V_kJ_per_mol": 40.3, "centre": "Ge2", "centre's_charge": 1.01, "centre's_neighbours": [{"atoms": "Ge2–S3", "group": "S(Ge), which leaves", "length_ang": 2.594, "bond_order": 0.5, "charge": -0.7, "hydrogen_bonds_accepted": 0}, {"atoms": "Ge2–O1", "group": "OH", "length_ang": 1.864, "bond_order": 0.64, "charge": -0.82, "hydrogen_bonds_accepted": 1, "angle_from_the_leaving_atom": 86}, {"atoms": "Ge2–O7", "group": "OH", "length_ang": 1.925, "bond_order": 0.55, "charge": -0.88, "hydrogen_bonds_accepted": 1, "angle_from_the_leaving_atom": 177}, {"atoms": "Ge2–H10", "group": "H", "length_ang": 1.532, "bond_order": 0.89, "charge": -0.12, "angle_from_the_leaving_atom": 90}, {"atoms": "Ge2–H11", "group": "H", "length_ang": 1.534, "bond_order": 0.9, "charge": -0.11, "angle_from_the_leaving_atom": 86}]}, {"point": "the products' complex", "molecules": "GeH₄O₂ + GeH₄S + 3 H₂O", "free_energy_at_25_C_kJ_per_mol": {"ωB97M-V": 38.4, "PBE0-D3(BJ)": 41.2, "r²SCAN-D4": 36.3, "LC-ωPBE-D3(BJ)": 37.3, "ωB97M-V in C-PCM": 42.7}, "energy_without_thermal_terms_by_ωB97M-V_kJ_per_mol": -1.7, "centre": "Ge2", "centre's_charge": 1.17, "centre's_neighbours": [{"atoms": "Ge2–S3", "group": "SH(Ge), which leaves", "length_ang": 4.242, "bond_order": 0, "charge": -0.36, "hydrogen_bonds_accepted": 1}, {"atoms": "Ge2–O1", "group": "OH", "length_ang": 1.804, "bond_order": 0.76, "charge": -0.86, "hydrogen_bonds_accepted": 1}, {"atoms": "Ge2–O5", "group": "OH", "length_ang": 1.817, "bond_order": 0.73, "charge": -0.85, "hydrogen_bonds_accepted": 1}, {"atoms": "Ge2–H10", "group": "H", "length_ang": 1.529, "bond_order": 0.92, "charge": -0.1}, {"atoms": "Ge2–H11", "group": "H", "length_ang": 1.529, "bond_order": 0.92, "charge": -0.1}]}], "barrier": {"at_25_C_kJ_per_mol": {"ωB97M-V": 92.7, "PBE0-D3(BJ)": 82.9, "r²SCAN-D4": 77.3, "LC-ωPBE-D3(BJ)": 94.1, "ωB97M-V in C-PCM": 90.8}, "range_over_the_methods_kJ_per_mol": 16.8, "that_range_as_percent_of_ωB97M-V's_barrier": 18, "by_ωB97M-V_it_runs": "from the separate reactants to held point 1", "its_parts_by_ωB97M-V_kJ_per_mol": {"energy_in_a_vacuum": 50.8, "the_continuum": -10.6, "zero_point_energy": 5.3, "thermal_enthalpy": -3.2, "minus_T_times_entropy": 50.3}, "the_same_rise_by_the_structures'_B3LYP-D4_kJ_per_mol": 94.2}, "rates": [{"celsius": 25, "barrier_by_ωB97M-V_kJ_per_mol": 92.7, "log10_of_the_rate_per_second_in_pure_water": {"ωB97M-V": -3.4, "PBE0-D3(BJ)": -1.7, "r²SCAN-D4": -0.8, "LC-ωPBE-D3(BJ)": -3.7, "ωB97M-V in C-PCM": -3.1}}, {"celsius": 80, "barrier_by_ωB97M-V_kJ_per_mol": 102.4, "log10_of_the_rate_per_second_in_pure_water": {"ωB97M-V": -2.3, "PBE0-D3(BJ)": -0.8, "r²SCAN-D4": 0.0, "LC-ωPBE-D3(BJ)": -2.5, "ωB97M-V in C-PCM": -2.0}}, {"celsius": 160, "barrier_by_ωB97M-V_kJ_per_mol": 116.9, "log10_of_the_rate_per_second_in_pure_water": {"ωB97M-V": -1.1, "PBE0-D3(BJ)": 0.0, "r²SCAN-D4": 0.7, "LC-ωPBE-D3(BJ)": -1.3, "ωB97M-V in C-PCM": -0.9}}], "another_path": {"mechanism": "associative: the centre takes a new group, and the bond breaks afterwards", "points": ["the reactants' complex", {"point": "saddle 2", "what": "Between the two ends of its descents, Ge2–O7 forms, H15 moves from O8 to O6, H17 moves from O6 to O1 and H21 moves from O7 to O8.", "unstable_mode_per_cm": "493i", "that_mode_mostly_changes": ["O8–H15", "O6–H15"], "free_energy_at_25_C_kJ_per_mol": {"ωB97M-V": 94.2, "PBE0-D3(BJ)": 82.5, "r²SCAN-D4": 73.6, "LC-ωPBE-D3(BJ)": 92.7, "ωB97M-V in C-PCM": 96.0}, "energy_without_thermal_terms_by_ωB97M-V_kJ_per_mol": 49.4, "centre": "Ge2", "centre's_charge": 1.01, "centre's_neighbours": [{"atoms": "Ge2–S3", "group": "S(Ge), which leaves", "length_ang": 2.622, "bond_order": 0.47, "charge": -0.68, "hydrogen_bonds_accepted": 1}, {"atoms": "Ge2–O1", "group": "OH", "length_ang": 1.848, "bond_order": 0.67, "charge": -0.83, "hydrogen_bonds_accepted": 1, "angle_from_the_leaving_atom": 91}, {"atoms": "Ge2–O7", "group": "OH", "length_ang": 1.944, "bond_order": 0.52, "charge": -0.87, "hydrogen_bonds_accepted": 1, "angle_from_the_leaving_atom": 176}, {"atoms": "Ge2–H10", "group": "H", "length_ang": 1.53, "bond_order": 0.9, "charge": -0.11, "angle_from_the_leaving_atom": 86}, {"atoms": "Ge2–H11", "group": "H", "length_ang": 1.532, "bond_order": 0.9, "charge": -0.1, "angle_from_the_leaving_atom": 87}], "other_changing_bonds": [{"atoms": "O1–H17", "length_ang": 1.51, "bond_order": 0.2}, {"atoms": "O6–H15", "length_ang": 1.16, "bond_order": 0.47}, {"atoms": "O6–H17", "length_ang": 1.036, "bond_order": 0.64}, {"atoms": "O7–H21", "length_ang": 1.523, "bond_order": 0.2}, {"atoms": "O8–H15", "length_ang": 1.267, "bond_order": 0.37}, {"atoms": "O8–H21", "length_ang": 1.036, "bond_order": 0.64}], "other_imaginary_modes_counted_as_real_per_cm": ["19i"]}, {"point": "intermediate 2", "what": "an adduct", "molecules": "Ge₂H₈SO₂ + 3 H₂O", "free_energy_at_25_C_kJ_per_mol": {"ωB97M-V": 91.3, "PBE0-D3(BJ)": 83.8, "r²SCAN-D4": 78.7, "LC-ωPBE-D3(BJ)": 93.5, "ωB97M-V in C-PCM": 90.4}, "energy_without_thermal_terms_by_ωB97M-V_kJ_per_mol": 39.9, "centre": "Ge2", "centre's_charge": 1.0, "centre's_neighbours": [{"atoms": "Ge2–S3", "group": "S(Ge), which leaves", "length_ang": 2.565, "bond_order": 0.54, "charge": -0.65, "hydrogen_bonds_accepted": 1}, {"atoms": "Ge2–O1", "group": "OH₂", "length_ang": 1.937, "bond_order": 0.53, "charge": -0.69, "hydrogen_bonds_accepted": 0, "angle_from_the_leaving_atom": 89}, {"atoms": "Ge2–O7", "group": "OH", "length_ang": 1.91, "bond_order": 0.57, "charge": -0.88, "hydrogen_bonds_accepted": 1, "angle_from_the_leaving_atom": 175}, {"atoms": "Ge2–H10", "group": "H", "length_ang": 1.529, "bond_order": 0.91, "charge": -0.09, "angle_from_the_leaving_atom": 87}, {"atoms": "Ge2–H11", "group": "H", "length_ang": 1.529, "bond_order": 0.9, "charge": -0.1, "angle_from_the_leaving_atom": 88}]}, {"point": "held point 2", "what": "No lower saddle was found for this part, in which Ge2–S3 breaks. In its place this is the structure relaxed with Ge2–S3 held apart, from which DFT falls to the bonded side when it's let go.", "force_left_on_that_bond_eV_per_ang": 0.07, "free_energy_at_25_C_kJ_per_mol": {"ωB97M-V": 95.1, "PBE0-D3(BJ)": 90.9, "r²SCAN-D4": 85.9, "LC-ωPBE-D3(BJ)": 97.0, "ωB97M-V in C-PCM": 98.8}, "energy_without_thermal_terms_by_ωB97M-V_kJ_per_mol": 45.6, "centre": "Ge2", "centre's_charge": 1.18, "centre's_neighbours": [{"atoms": "Ge2–S3", "group": "S(Ge), which leaves", "length_ang": 3.848, "bond_order": 0.05, "charge": -0.87, "hydrogen_bonds_accepted": 1}, {"atoms": "Ge2–O1", "group": "OH", "length_ang": 1.803, "bond_order": 0.77, "charge": -0.84, "hydrogen_bonds_accepted": 1, "angle_from_the_leaving_atom": 169}, {"atoms": "Ge2–O7", "group": "OH₂", "length_ang": 1.876, "bond_order": 0.6, "charge": -0.71, "hydrogen_bonds_accepted": 0, "angle_from_the_leaving_atom": 78}, {"atoms": "Ge2–H10", "group": "H", "length_ang": 1.521, "bond_order": 0.93, "charge": -0.06, "angle_from_the_leaving_atom": 78}, {"atoms": "Ge2–H11", "group": "H", "length_ang": 1.517, "bond_order": 0.93, "charge": -0.07, "angle_from_the_leaving_atom": 65}]}, "the products' complex"], "barrier_at_25_C_kJ_per_mol": {"ωB97M-V": 95.1, "PBE0-D3(BJ)": 90.9, "r²SCAN-D4": 85.9, "LC-ωPBE-D3(BJ)": 97.0, "ωB97M-V in C-PCM": 98.8}}, "net_reaction": {"about": "That bond's reaction with the neutral reagent, between separate molecules in the continuum with no explicit water, each at 1 mol/L but for water, which is pure. Against eight measured equilibria, ωB97M-V's net reactions are 28 kJ/mol (109%) too favourable for the four in which HF replaces a borate's OH, and 6 (47%) off on average for the rest.", "smiles": "O + [OH][GeH2][S][GeH3] >> [OH][GeH2][OH] + [SH][GeH3]", "free_energy_at_25_C_kJ_per_mol": {"ωB97M-V": 7.0, "PBE0-D3(BJ)": 15.7, "r²SCAN-D4": 8.8, "LC-ωPBE-D3(BJ)": 9.9, "CCSD(T)": 10.9, "ωB97M-V in C-PCM": 5.1}, "energy_without_thermal_terms_by_ωB97M-V_kJ_per_mol": 27.6}, "other_saddles_or_held_points": {"about": "These are the structures' own B3LYP-D4 energies, with no thermal terms, above the reactants' complex. None is on the paths above.", "list": [{"between": ["the reactants' complex", "the products' complex"], "is_a_saddle": true, "energy_kJ_per_mol": 89.5, "changing_bonds_ang": ["Ge–S 3.32", "O–H 1.55", "O–H 1.03"]}]}, "starts_in_the_search": 10524, "doubts": ["Some of these results are doubtful; see the notes after them."], "series": ["GeH₂(OH) bound to a chalcogen, in which what changes is the group that leaves", "GeH₂(OH)–SGeH₃ with each etchant"], "structures_ang": {"the separate cluster": ["O 0.272 1.659 -1.453", "Ge -0.285 -0.071 -1.526", "S -1.399 -0.600 0.344", "Ge 0.287 -0.546 1.859", "H -0.475 2.279 -1.447", "H 1.030 -0.848 -1.632", "H -1.279 -0.241 -2.683", "H 1.460 -1.374 1.311", "H 0.705 0.913 2.102", "H -0.317 -1.172 3.124"], "the reactants' complex": ["O 0.579 0.452 1.768", "Ge -0.724 -0.713 2.242", "S -1.970 -1.294 0.461", "Ge -0.534 -2.633 -0.690", "O 1.077 0.884 -2.429", "O -0.409 2.822 0.869", "O 2.300 -0.175 -0.230", "O -1.357 1.497 -1.318", "H -0.819 2.431 0.054", "H -1.690 -0.016 3.209", "H 0.035 -1.929 2.777", "H 0.566 -3.080 0.282", "H -1.386 -3.813 -1.180", "H 0.030 -1.829 -1.868", "H 0.985 0.158 -3.065", "H 1.555 0.486 -1.657", "H 0.213 1.339 1.509", "H -1.152 3.166 1.388", "H 3.134 0.271 -0.017", "H 1.692 0.037 0.525", "H -0.503 1.266 -1.763", "H -1.622 0.673 -0.865"], "saddle 1": ["O 0.952 -1.456 -0.454", "Ge 0.724 -1.241 1.374", "S -1.378 -2.643 1.211", "Ge -2.804 -1.204 0.314", "O 2.429 1.814 -0.077", "O 0.923 0.857 -1.702", "O 2.376 -0.168 1.432", "O -1.465 2.026 -1.394", "H 0.267 -2.075 -0.760", "H -0.077 -0.011 1.817", "H 1.315 -2.340 2.268", "H -4.247 -1.552 0.742", "H -2.741 -1.206 -1.232", "H -2.478 0.232 0.800", "H 1.660 1.415 -0.921", "H 2.032 2.571 0.384", "H 0.864 -0.067 -1.302", "H 0.015 1.266 -1.613", "H 3.170 -0.706 1.289", "H 2.440 0.999 0.608", "H -2.066 1.885 -2.144", "H -1.912 1.604 -0.641"], "intermediate 1": ["O 0.924 -1.395 -0.469", "Ge 0.763 -1.253 1.382", "S -1.388 -2.679 1.127", "Ge -2.820 -1.197 0.328", "O 2.498 1.936 -0.029", "O 0.910 0.840 -1.671", "O 2.374 -0.203 1.467", "O -1.433 1.954 -1.454", "H 0.216 -1.991 -0.771", "H -0.084 -0.083 1.892", "H 1.313 -2.438 2.186", "H -4.254 -1.501 0.822", "H -2.844 -1.177 -1.220", "H -2.436 0.228 0.806", "H 1.542 1.384 -1.052", "H 2.114 2.681 0.459", "H 0.872 -0.099 -1.226", "H -0.015 1.255 -1.602", "H 3.167 -0.743 1.325", "H 2.485 1.150 0.609", "H -2.007 1.771 -2.216", "H -1.898 1.561 -0.694"], "held point 1": ["O 0.924 -1.395 -0.469", "Ge 0.763 -1.253 1.382", "S -1.388 -2.679 1.127", "Ge -2.820 -1.197 0.328", "O 2.498 1.936 -0.029", "O 0.910 0.840 -1.671", "O 2.374 -0.203 1.467", "O -1.433 1.954 -1.454", "H 0.216 -1.991 -0.771", "H -0.084 -0.083 1.892", "H 1.313 -2.438 2.186", "H -4.254 -1.501 0.822", "H -2.844 -1.177 -1.220", "H -2.436 0.228 0.806", "H 1.542 1.384 -1.052", "H 2.114 2.681 0.459", "H 0.872 -0.099 -1.226", "H -0.015 1.255 -1.602", "H 3.167 -0.743 1.325", "H 2.485 1.150 0.609", "H -2.007 1.771 -2.216", "H -1.898 1.561 -0.694"], "the products' complex": ["O -1.760 -0.661 -0.532", "Ge -2.077 -0.349 1.216", "S 1.972 -1.603 1.376", "Ge 2.616 -0.215 -0.304", "O -0.579 0.396 1.925", "O -1.085 1.691 -1.747", "O -0.185 -2.849 -1.058", "O 0.179 2.623 0.503", "H -0.613 2.108 -0.982", "H -3.144 0.731 1.394", "H -2.319 -1.730 1.826", "H 3.735 -0.899 -1.106", "H 1.389 0.066 -1.178", "H 3.126 1.048 0.403", "H -0.038 1.838 1.065", "H 1.179 -2.352 0.568", "H -1.554 0.175 -1.026", "H -1.845 2.266 -1.921", "H -0.731 -2.038 -0.914", "H 0.407 -2.619 -1.790", "H 0.186 -0.220 1.889", "H 1.142 2.593 0.395"], "saddle 2": ["O 0.889 -0.582 -0.419", "Ge 0.529 -0.672 1.391", "S -1.663 -2.031 0.922", "Ge -2.802 -0.452 -0.142", "O -0.205 -2.789 -1.774", "O 0.442 1.785 -1.208", "O 2.080 0.438 1.768", "O 1.760 2.690 0.610", "H 0.502 -1.320 -0.944", "H -0.381 0.427 1.941", "H 1.049 -1.928 2.096", "H -2.340 0.944 0.340", "H -4.316 -0.598 0.135", "H -2.579 -0.530 -1.671", "H 1.058 2.294 -0.368", "H -0.828 -2.766 -1.005", "H 0.562 0.780 -0.983", "H -0.500 1.989 -1.071", "H 2.911 0.002 1.522", "H -0.746 -2.536 -2.538", "H 1.975 1.807 1.110", "H 2.603 3.048 0.288"], "intermediate 2": ["O 0.600 -0.317 -1.012", "Ge 1.189 -0.784 0.773", "S -0.845 -2.331 0.991", "Ge -2.464 -0.812 1.120", "O 1.669 2.968 0.291", "O -0.498 1.987 -0.955", "O 2.608 0.477 0.566", "O -0.900 -2.144 -2.147", "H 0.030 -0.995 -1.500", "H 2.051 -2.047 0.747", "H 0.594 0.061 1.899", "H -3.660 -1.394 1.903", "H -2.946 -0.392 -0.286", "H -1.933 0.442 1.853", "H 0.217 2.464 -0.449", "H 1.549 3.328 1.183", "H 0.119 0.598 -1.036", "H -1.258 1.942 -0.354", "H 3.238 0.228 -0.129", "H 2.076 2.064 0.424", "H -0.379 -2.807 -2.628", "H -1.058 -2.535 -1.253"], "held point 2": ["O 1.586 -0.561 2.489", "Ge 0.986 -1.259 0.939", "S -0.951 -2.428 -2.173", "Ge -2.282 -0.735 -1.754", "O 1.389 -0.474 -2.633", "O 0.262 1.851 2.953", "O 1.200 0.203 -0.215", "O -0.449 2.037 0.353", "H 2.554 -0.497 2.533", "H 1.925 -2.313 0.375", "H -0.499 -1.475 1.162", "H -3.738 -0.989 -2.233", "H -2.381 -0.395 -0.238", "H -1.812 0.573 -2.450", "H 0.630 -1.141 -2.623", "H 1.116 0.222 -3.251", "H -0.436 1.707 3.610", "H 0.746 0.994 2.897", "H 0.510 0.968 -0.060", "H 1.296 -0.011 -1.235", "H -1.345 1.687 0.215", "H -0.309 2.036 1.338"]}, "notes_on_the_results": {"doubts": ["The highest point of the climb is held point 1, and no saddle, so the barrier is only a rough one."]}, "run_times": ["search by a learned potential (OrbMol-v2) plus a model of solvation, 4 runs (12 to 22 atoms): 147 to 1,136 s each on 16 vCPUs (AMD EPYC, Intel Xeon).", "convergence of saddles, with the descents to their ends, by B3LYP-D4 in C-PCM water, in PySCF, 5 runs (22 atoms): 313 to 974 s each on 8 vCPUs (AMD EPYC, Intel Xeon).", "relaxation of the lowest candidates by B3LYP-D4 in C-PCM water, in PySCF, 6 runs (22 atoms): 38 to 381 s each on 8 vCPUs (AMD EPYC, Intel Xeon).", "vibrations by B3LYP-D4 in C-PCM water, in PySCF, 8 runs (22 atoms): 449 to 730 s each on 16 vCPUs (AMD EPYC, Intel Xeon).", "def2-TZVPD single points in PySCF, in four functionals in SMD water, and in ωB97M-V also in C-PCM and a vacuum, 13 runs (3 to 22 atoms): 18 to 616 s each on 4 vCPUs (AMD EPYC, Intel Xeon).", "relaxed scan of a bond by B3LYP-D4 in C-PCM water, in PySCF (22 atoms): 199 s on 8 vCPUs (Intel Xeon).", "search by a learned potential (OrbMol-v2) plus a model of solvation, 4 runs (3 to 10 atoms): 10 to 261 s each on 4 vCPUs (AMD EPYC).", "relaxation of the lowest candidates by B3LYP-D4 in C-PCM water, in PySCF, 5 runs (3 to 12 atoms): 17 to 200 s each on 4 vCPUs (AMD EPYC).", "vibrations by B3LYP-D4 in C-PCM water, in PySCF, 5 runs (3 to 12 atoms): 7 to 235 s each on 4 vCPUs (AMD EPYC, Intel Xeon)."]}